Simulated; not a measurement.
{"film": "amorphous In–Zn oxide (In:Zn = 1:1)", "defect": "an added O₂ molecule", "series": "O₂ molecules in amorphous In–Zn oxide (In:Zn = 1:1), from site to site", "method": "Plane-wave PAW DFT in our DFT code, at the one k-point (¼, ¼, ¼) and at the film's own fixed lattice. r²SCAN found the structures, with the middle of a smooth cutoff at 330 eV in the searches and then at 540 eV. HSE06, DD-PBE0 and HISS are single points at those structures, at 510 eV. DD-PBE0 has 1/ε∞ = 0.248 of exact exchange, by the film's calculated ε∞, and HISS is a double range-separated hybrid. An even number of electrons was relaxed without spin, and then tested for a lower magnetic state in r²SCAN, but not in the hybrids. \"HSE06, relaxed\" is no single point, but has each structure converged again in HSE06. At each charge DFT relaxed starting structures about the site. Where a first round of those gave a form of the wanted sort, with an even number of electrons, a learned potential proposed more. The lowest form of that sort was taken, which needn't be the lowest in the cell. Where hops were searched, it then settled, step by step, into any lower minimum that it reaches with its charge kept, either over less than 0.2 eV or, if that minimum is no hop away, by a way no higher than its lowest hop. The film wasn't annealed about it. The two added O stay bonded: as a molecule at 0, a superoxide at −1 and a peroxide at −2. Unlike other even forms, the molecule was relaxed with spin, as a triplet, and has to keep at least 1.4 of its spin of 2 on its own atoms. Two separate added O may lie lower, and so may the charge −4, as two oxide ions. The first starts lay within about 3.5 Å of the chosen O, and were followed wherever they relaxed to. No dispersion correction was added, which would lower a molecule's energy in the film. Its turning and rattling are treated as harmonic vibrations, which is crude in a wide void. A hop moves the defect by over 1.5 Å, or changes which anions are bonded to each other. It keeps its charge all the way, and in r²SCAN has a barrier back of at least 0.15 eV. Ways on which the charge leaves for a band weren't aimed at, and don't count. A hop may only cross the void that it's in, and leaving that can take several times as much, so the lowest doesn't show how mobile it is. It starts beside its cell's widest void, so the barriers to leaving that are probably higher than those between narrower places. Only the triplet's moves to other voids were aimed at, and at most sites only to those in which the molecule has at least 1.6 of its spin. That shuts out narrow voids, and any where it shares its spin with the film's O. A way counts if it keeps 1.4 at every minimum, though it may have less at a saddle. Splitting, or bonding to the film's O as a singlet, may be easier. A hop's barrier is r²SCAN's highest saddle over the start, with no zero-point energy or correction for images. Where it has several, those within 0.1 eV of that one were tested too, and some lower ones, as where its prefactor is large. Its rate adds the waiting time over any of them that lengthens the wait by a quarter or more in some method. An untested one may still be the slowest. A rate is along that one way, and counts no time in any minimum but the start. A hop's end may fall further. A single hop may be undone, so these aren't the activation energies of diffusion. Climbing-image nudged elastic bands (NEBs) ran towards the likeliest neighbouring minima. A saddle was sought at each hump, and any that converged was relaxed down both sides, until saddles, or NEBs with no hump, joined the two ends, or a few rounds had run. The lowest hops found are given, with each sort of end in turn. Rates are from harmonic transition-state theory with quantum modes and no thermal expansion, times Skodje and Truhlar's tunnelling factor for a parabolic barrier. A prefactor is one saddle's rate divided by exp(−barrier/kT), so it includes the zero-point energy, which the barrier leaves out. Every method's rate has r²SCAN's prefactor, in which any other mode within 15 cm⁻¹ of zero counts as 15. The modes are the whole cell's, at the lower cutoff. Structures and charges are r²SCAN's. A way that was still unjoined after a few rounds of NEBs was dropped, unless those put it under every joined hop, in which case more were run. In, Ga and Zn count as bonded to O, F or N within 2.65, 2.35 and 2.5 Å, and to Cl within 0.35 more. Two anions are bonded within 2.1 Å, or 2.3 with Cl. A metal's count of O leaves out an added O₂. Its bond to O is broken or made if it passes that length by 0.15 Å on both sides.", "film's_making": "The film is modelled by 7 cubic, periodic and stoichiometric cells of 162 atoms, with no surface and no hydrogen of their own. A learned potential cooled each from a melt, at 10 K/ps from 1,900 to 700 K, at no pressure. 5 more of this film's cells were dropped for beginning to crystallise. r²SCAN relaxed the cells to zero pressure, though a cube keeps a shear stress of about 1 GPa, and aged them: it put a vacancy (neutral, and +2) or a proton at each O, or a hydride beside each metal atom, relaxed, undid that and relaxed again, and kept any form that was over 0.04 eV lower with no O–O or metal–metal bond. A wider search can still find lower ones. A sputtered or ALD film isn't made so, and its structure may differ.", "known_errors": "At 14 sites of seven such defects in two compositions, r²SCAN's search was repeated with about twice the starts and paths. Two, of F and Cl in an O's place, found lower starts and hadn't ended. Of the others' 14 lowest barriers, eight stayed within 0.05 eV, and six fell, by 3 to 23%, so a lower hop is often missed. Converged again in cells four times as large, in r²SCAN at the lower cutoff, 13 barriers moved by 0.06 eV (root mean square; 4% of their mean), and one of them by about 20%. Another, which moves 26 atoms, didn't converge there. At the same structures, 94 r²SCAN barriers, none of them O₂'s, differed in VASP by 0.05 eV (root mean square; 4% of their mean), and the oxide ion's by 9%. Against the RPA at the same structures, 131 barriers of F, Cl, N₂ and the oxide ion differed by 8% in r²SCAN, 4% in HSE06, 5% in DD-PBE0 and 14% in HISS (root mean squares, over their mean of 1.3 eV). These defects' prefactors weren't tested, and nor was the harmonic approximation.", "lab_check": "We know of no measured barrier or rate that is surely this defect's, so these values are unchecked.", "cell": {"atoms": "In36 Zn36 O90", "side_Å": 12.68, "film's_density_g/cm³": 6.32}, "site": "cell 3, site 82, an O that was chosen beside its cell's widest void", "charges": [{"charge": "0", "start": {"it_is": "a triplet O₂ molecule", "bonds": ["O–O at 1.240 Å"], "its_anions": [{"atom": "O", "its_metals_(and_how_many_O_each_has)": "Zn at 2.30 Å (4 O), In at 2.46 Å (5 O)", "Bader_charge_e": -0.28, "spin": 0.65}, {"atom": "O", "its_metals_(and_how_many_O_each_has)": "Zn at 2.47 Å (4 O)", "Bader_charge_e": -0.07, "spin": 0.86}]}, "other_charges'_lowest_forms,_with_electrons_at_the_conduction_edge": {"−1": {"away_Å": 0.8, "over_this_start,_with_that_move_but_no_barrier_eV": {"r²SCAN": -0.22, "HSE06": -0.49, "DD-PBE0": -0.79, "HISS": -0.98, "HSE06, relaxed": -0.5}}, "−2": {"away_Å": 1.0, "over_this_start,_with_that_move_but_no_barrier_eV": {"r²SCAN": -0.69, "HSE06": -1.33, "DD-PBE0": -1.92, "HISS": -2.51, "HSE06, relaxed": -1.34}}}, "search": "12 relaxations at neighbouring places, 8 NEBs and 8 saddles, some of which may be the same", "hops": "None with a converged saddle, and its charge and spin kept all the way, was found within about 3.5 eV, which doesn't show that there is none.", "notes": ["r²SCAN's search found a way at about 0.21 eV on which its charge or spin doesn't stay in place, and which isn't counted.", "In r²SCAN, HSE06, DD-PBE0, HISS and relaxed HSE06, another charge's lowest form lies under this one, so it may sooner change its charge in a film that has free electrons. Doing so in place may take more."]}], "note_on_the_runs": "A run of rough relaxations has up to four, with the time of all and the steps of the longest.", "run_times": ["rough r²SCAN relaxations of a search, in our DFT code, 3 runs (164 atoms): 822 to 1,670 s each on 8 vCPUs (AMD EPYC, Intel Xeon).", "rough r²SCAN bands, with their saddles and descents, in our DFT code, 8 runs (164 atoms): 505 to 7,652 s each on 8 vCPUs (AMD EPYC, Intel Xeon)."]}